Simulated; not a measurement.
{"formula": "CsPbBr3", "space_group": "P4/mbm", "property": "refractive index and optical absorption", "method": {"name": "r²SCAN+rVV10 by independent particles, moved to HSE06's gap, without excitons, local fields, phonons or spin–orbit coupling", "program": "dft", "known_error": "In our tests on 54 crystals with direct gaps over 1.2 eV, it missed the refractive index measured below the gap by 3% on average, while Abbe numbers were about a quarter too high, and absorption near the edge was often only half the measured."}, "notes": ["If p, d or f levels of Pb form a band edge, spin–orbit coupling mixes them, which can shrink the spread between polarisations.", "The onsets share the error of HSE06's gap. In our tests on 56 compounds of Tl, Pb or Bi, HSE06 without spin–orbit coupling missed the measured gap by 0.5 eV on average, and was usually too wide.", "If this is a halide perovskite, its gap with the coupling is far too narrow: in our tests by 0.5 eV with germanium, and in static cubic cells by 1.1 to 2.1 with tin and 1.5 with lead.", "The remaining notes are on the crystal's structure and ground state.", "Without spin–orbit coupling, the gap in r²SCAN+rVV10 of a halide of Tl or Pb is typically about 10% too narrow.", "With spin–orbit coupling a gap in r²SCAN+rVV10 is usually too narrow, so it needn't be nearer the real one than the gap without."], "caution": "Some of these results are doubtful; see the notes after them.", "structure": {"cell": {"a": 8.115, "c": 5.999}, "sites": [["Cs", "2c", 0, 0.5, 0.5], ["Pb", "2a", 0, 0, 0], ["Br", "2b", 0, 0, 0.5], ["Br", "4g", 0.1837, 0.6837, 0]], "relaxed_in": "r²SCAN+rVV10", "starting_structure": "a calculated one from the Materials Cloud three-dimensional crystals database, as copied in the data set Massive Atomic Diversity"}, "values": {"refractive_index_at_long_wavelengths": 2.05, "electronic_permittivity": 4.2, "refractive_index_at_589_nm": 2.2, "refractive_index_at_589_nm_by_polarisation": {"across c": 2.16, "along c": 2.27}, "birefringence_at_long_wavelengths": 0.052, "birefringence_at_589_nm": 0.109, "abbe_number": null, "onset_of_direct_absorption_at_1_per_μm_eV": 2.5, "onset_above_band_gap_eV": 0.13, "onset_of_direct_absorption_at_10_per_μm_eV": 3.32, "direct_absorption_at_589_nm_per_μm": 0, "efficiency_of_an_ideal_solar_cell_0.5_μm_thick_by_direct_absorption_percent": 12.0}, "ground_state": {"method": "r²SCAN+rVV10", "program": "dft", "energy_above_hull_meV_per_atom": 19, "magnetic_order": "none"}, "notes_on_the_results": {"notes": ["Every transition is moved up by 0.28 eV, which makes the least direct gap 2.37 eV, as in HSE06. That is also its band gap.", "The transition across r²SCAN+rVV10's least direct gap, at Z, is allowed: its Kane energy 2|p|²/m is 3.14 eV, as a mean over polarisations (0.00 across c and 9.4 along c).", "Some polarisation reaches 1 per μm at 2.40 eV, and at 2.70 eV all of them do, a spread of 0.31 eV. By axis, it is first reached at 2.70 eV across c and 2.40 eV along c.", "Up to 9 eV, the mean ε₂, smoothed by 0.1 eV, has peaks of 5.3 at 5.0 eV and 3.3 at 8.1 eV.", "The mean index rises by 0.1701 from 656 to 486 nm, for an Abbe number of 7.1, which doesn't count, since the crystal absorbs at or near those wavelengths.", "Sunlight (AM1.5G) offers 7.8 mA/cm² above the band gap of 2.37 eV, of which a film 500 nm thick on a mirror, with no reflection at its front, absorbs 6.3. With only the radiative loss of a perfect absorber with that gap, a film's efficiency would be 12.0%.", "Spin–orbit coupling, which is left out, narrows the least direct gap by 1.03 eV, and may move the onsets by as much. The absorption at 589 nm could then be much stronger. A solar cell's efficiency could be far from this one.", "The remaining notes are on the crystal's structure and ground state.", "The crystal lies 19 meV per atom above another structure of this formula, one from the Materials Project in space group Pnma."]}, "run_times": {"this_property": ["HSE06 single point with band energies (10 atoms, 36 k-points, bands at 2 k-points): 17 s on 16 vCPUs (AMD EPYC).", "r²SCAN+rVV10 single point with independent-particle optics (10 atoms, 48 k-points, 12-point k-mesh for the optics, 111 bands, k·p interpolation between the k-points): 45 s on 4 vCPUs (AMD EPYC).", "r²SCAN+rVV10 single point with independent-particle optics (10 atoms, 48 k-points, 1 k-point for the optics, 22 empty bands): 22 s on 4 vCPUs (AMD EPYC).", "Together these used 9.0 vCPU-minutes."]}}